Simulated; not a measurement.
{"formula": "ScCrNbO6", "space_group": "P-31c", "property": "refractive index and optical absorption", "method": {"name": "r²SCAN+U by independent particles, moved to HSE06's gap, without excitons, local fields, phonons or spin–orbit coupling", "program": "dft", "known_error": "We have no test on magnets, and in our tests on 54 other crystals with direct gaps over 1.2 eV, it missed the refractive index measured below the gap by 3% on average."}, "notes": ["HSE06 can hold up moments and open a false gap in a compound that is really a metal, as many with one d electron or a mixed valence are.", "The onsets share the error of HSE06's gap. In our tests on 44 magnetic insulators of 3d metals, HSE06 missed the measured gap, mostly an edge of absorption, by 0.7 eV on average, and was usually too wide.", "The remaining notes are on the crystal's structure and ground state.", "r²SCAN+U can choose the wrong magnetic order, or give one to a crystal that really has none."], "caution": "Some of these results are doubtful; see the notes after them.", "values": {"refractive_index_at_long_wavelengths": 2.35, "electronic_permittivity": 5.51, "refractive_index_at_589_nm": 2.61, "refractive_index_at_589_nm_by_polarisation": {"across c": 2.65, "along c": 2.52}, "birefringence_at_long_wavelengths": 0.131, "birefringence_at_589_nm": 0.133, "abbe_number": null, "onset_of_direct_absorption_at_1_per_μm_eV": 2.22, "onset_above_band_gap_eV": 0.06, "onset_of_direct_absorption_at_10_per_μm_eV": 2.53, "direct_absorption_at_589_nm_per_μm": 0, "efficiency_of_an_ideal_solar_cell_0.5_μm_thick_by_direct_absorption_percent": 17.3}, "structure": {"cell": {"a": 5.031, "c": 9.1}, "sites": [["Sc", "2b", 0, 0, 0], ["Cr", "2c", "1/3", "2/3", 0.25], ["Nb", "2d", "2/3", "1/3", 0.25], ["O", "12i", 0.0105, 0.3538, 0.1343]], "relaxed_in": "r²SCAN+U (U = 1 eV on Cr)", "starting_structure": "a calculated one from the Alexandria database"}, "ground_state": {"method": "r²SCAN+U", "program": "dft", "energy_above_hull_meV_per_atom": 104, "magnetic_order": "ferromagnetic"}, "notes_on_the_results": {"notes": ["Every transition is moved up by 1.68 eV, which makes the least direct gap 2.22 eV, as in HSE06. The band gap in HSE06 is 2.17 eV, and without phonons nothing is absorbed between the two.", "The transition across r²SCAN+U's least direct gap, at Γ, is weak: its Kane energy 2|p|²/m is 0.19 eV, as a mean over polarisations (0.28 across c and 0.00 along c). That is summed over the 2 transitions within about 0.03 eV of the lowest. No transition at that point up to 3.0 eV higher has a mean Kane energy of 1 eV.", "Some polarisation reaches 1 per μm at 2.22 eV, and at 2.46 eV all of them do, a spread of 0.24 eV. By axis, it is first reached at 2.22 eV across c and 2.46 eV along c.", "Up to 9 eV, the mean ε₂, smoothed by 0.1 eV, has peaks of 4.1 at 2.6 eV, 2.0 at 3.0 eV, 1.8 at 3.8 eV and 7.3 at 6.8 eV.", "The mean index rises by 0.6566 from 656 to 486 nm, for an Abbe number of 2.5, which doesn't count, since the crystal absorbs at or near those wavelengths.", "Sunlight (AM1.5G) offers 11.2 mA/cm² above the band gap of 2.17 eV, of which a film 500 nm thick on a mirror, with no reflection at its front, absorbs 10.1. With only the radiative loss of a perfect absorber with that gap, a film's efficiency would be 17.3%. That is as uncertain as the absorption near the edge.", "The shift exceeds the gap that it corrects, so the strength of the absorption near the edge is uncertain. Where that absorption is strong, the index is uncertain too, even at long wavelengths. In a magnet one shift for all transitions is crude, and those within an ion's own shell, which colour many such crystals, are missing.", "The remaining notes are on the crystal's structure and ground state.", "In our tests on oxides of tetravalent or pentavalent Cr, so narrow a gap in r²SCAN with a U was typically a quarter of HSE06's. So it may be several times too narrow, though the only one that we could set against measurement was too wide."]}, "run_times": {"this_property": ["HSE06 single point with band energies (18 atoms, 48 k-points, bands at 2 k-points, spin-polarised): 47 s on 16 vCPUs (AMD EPYC).", "r²SCAN+U single point with independent-particle optics (18 atoms, 256 k-points, 153 bands, k·p interpolation between the k-points, spin-polarised): 47 s on 16 vCPUs (AMD EPYC).", "r²SCAN+U single point with independent-particle optics (18 atoms, 256 k-points, 1 k-point for the optics, 53 empty bands, spin-polarised): 23 s on 16 vCPUs (AMD EPYC).", "Together these used 31 vCPU-minutes."]}}